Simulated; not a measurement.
{"formula": "C12H13NO6", "space_group": "P-1", "property": "band gap", "method": {"name": "HSE06, without phonons or spin–orbit coupling, but for the values that name the coupling", "program": "dft", "known_error": ""}, "notes": ["HSE06's band edges were sought on its k-mesh, at points where the ground state's bands lie at or near their edges, and where its own levels pointed to a narrower gap. So a place that symmetry doesn't fix is usually taken from those bands, and is only rough.", "Coordinates of k are in the reciprocal axes of the conventional cell."], "structure": {"cell": {"a": 6.537, "b": 8.942, "c": 10.817, "alpha": 93.1, "beta": 108.5, "gamma": 107.26}, "sites": [["C", "2i", 0.0398, 0.3009, 0.2941], ["C", "2i", 0.0608, 0.8232, 0.1295], ["C", "2i", 0.1871, 0.7297, 0.0797], ["C", "2i", 0.2043, 0.9083, 0.2702], ["C", "2i", 0.2541, 0.4211, 0.2981], ["C", "2i", 0.3334, 0.364, 0.6908], ["C", "2i", 0.3473, 0.563, 0.3871], ["C", "2i", 0.3618, 0.3864, 0.213], ["C", "2i", 0.421, 0.833, 0.0918], ["C", "2i", 0.4297, 0.5052, 0.7807], ["C", "2i", 0.4405, 0.0059, 0.2811], ["C", "2i", 0.4446, 0.3296, 0.6082], ["H", "2i", 0.0277, 0.9105, 0.0657], ["H", "2i", 0.1043, 0.2566, 0.8749], ["H", "2i", 0.0963, 0.6734, 0.9769], ["H", "2i", 0.1285, 0.9859, 0.3072], ["H", "2i", 0.1889, 0.7479, 0.6275], ["H", "2i", 0.1696, 0.2809, 0.683], ["H", "2i", 0.2079, 0.6354, 0.1385], ["H", "2i", 0.2234, 0.8217, 0.3375], ["H", "2i", 0.2632, 0.5857, 0.4541], ["H", "2i", 0.2855, 0.2754, 0.1446], ["H", "2i", 0.3112, 0.964, 0.8014], ["H", "2i", 0.3988, 0.6352, 0.917], ["H", "2i", 0.4311, 0.1771, 0.4693], ["O", "2i", 0.0448, 0.6618, 0.6176], ["O", "2i", 0.0508, 0.8242, 0.7852], ["O", "2i", 0.3143, 0.5314, 0.8582], ["O", "2i", 0.3416, 0.1899, 0.5249], ["O", "2i", 0.4417, 0.8754, 0.633], ["O", "2i", 0.4762, 0.1897, 0.9806], ["N", "2i", 0.4721, 0.0374, 0.8082]], "relaxed_in": "r²SCAN+rVV10", "starting_structure": "a measured one from the Crystallography Open Database"}, "values": {"band_gap_eV": 3.68, "gap_type": "indirect", "valence_top_at": "zone-boundary point k = (0, 0, 0.5)", "conduction_bottom_at": "zone-boundary point k = (0.5, −0.5, 0)", "least_direct_gap_eV": 3.73, "least_direct_gap_at": "near k = (−0.22, 0.03, 0.6)", "band_gap_with_spin_orbit_eV": 3.68}, "ground_state": {"method": "r²SCAN+rVV10", "program": "dft", "energy_above_hull_meV_per_atom": 159, "band_gap_eV": 2.83, "magnetic_order": "none"}, "notes_on_the_results": {"notes": ["Spin–orbit coupling doesn't change the gap in r²SCAN on this structure, and so is taken not to change HSE06's."]}, "run_times": {"this_property": ["HSE06 single point with band energies (64 atoms, 18 k-points, bands at 9 k-points): 38 s on 32 vCPUs (Intel Xeon).", "r²SCAN single point, 2 runs (64 atoms): 12 s (18 k-points) and 17 s (72 k-points) on 16 vCPUs (Intel Xeon).", "r²SCAN single point with band energies, 3 runs (64 atoms, 18 k-points): from 25 s (bands at 30 k-points) to 71 s (bands at 97 k-points) on 16 vCPUs (Intel Xeon), summing to 2.4 min.", "r²SCAN+SOC single point with band energies (64 atoms, 18 k-points, with a search for the band edges over many further k-points): 19 s on 16 vCPUs (AMD EPYC).", "Together these used 72 vCPU-minutes.", "Of these, the runs added for a study of the band edges with spin–orbit coupling (methods run: r²SCAN, r²SCAN+SOC) used 51 vCPU-minutes.", "A calculation may also rest on runs that weren't added for it."]}}